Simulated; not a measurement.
{"formula": "CuAlZrS4", "space_group": "Imma", "property": "effective masses", "method": {"name": "r²SCAN without spin–orbit coupling or phonons, as the bare bands' conductivity masses, averaged over each edge's carriers at 300 K", "program": "The DFT code and BoltzTraP2 26.3.1"}, "notes": ["A carrier's mass is the harmonic mean over directions.", "The distance to the next band is the least at one k-point, among the states within 0.1 eV of the edge.", "The remaining notes are on the crystal's structure and ground state.", "r²SCAN puts Cu's and Ag's filled d levels too high, so such a compound's gap is typically 0.6 to 1.1 eV too narrow, and can close."], "caution": "Some of these results are doubtful; see the notes after them.", "structure": {"cell": {"a": 7.148, "b": 7.246, "c": 10.286}, "sites": [["Cu", "4e", 0, 0.25, 0.633], ["Al", "4c", 0.25, 0.25, 0.25], ["Zr", "4a", 0, 0, 0], ["S", "8h", 0, 0.0229, 0.2498], ["S", "8i", 0.2497, 0.25, 0.4929]], "relaxed_in": "r²SCAN", "starting_structure": "a calculated one from the Alexandria database"}, "values": {"electron_mass_mₑ": 0.24, "electron_masses_by_direction_mₑ": {"along a": 0.13, "along c": 0.39, "along b": 0.41}, "electron_density_of_states_mass_mₑ": 0.24, "effective_density_of_conduction_states_at_300_K_per_cm3": 2.9e+18, "conduction_bottom_at": "Γ", "distance_to_the_next_conduction_band_eV": 0.48, "hole_mass_mₑ": 0.7, "hole_masses_by_direction_mₑ": {"along a": 0.56, "along c": 0.72, "along b": 0.89}, "hole_density_of_states_mass_mₑ": 0.97, "effective_density_of_valence_states_at_300_K_per_cm3": 2.4e+19, "valence_top_at": "Γ", "distance_to_the_next_valence_band_eV": 0.0}, "ground_state": {"method": "r²SCAN", "program": "dft", "energy_above_hull_meV_per_atom": 46, "magnetic_order": "none"}, "notes_on_the_results": {"notes": ["The gap of these bands, 0.21 eV, is well under HSE06's with spin–orbit coupling, 0.86, so a light band's mass is probably too light."], "on_the_method": {"known_error": "These bands' gap is far from HSE06's, which our tests don't cover, and a light band's mass can then be off by a factor of two or more."}}, "run_times": {"this_property": ["r²SCAN single point with band energies (14 atoms, 108 k-points, bands at 38 k-points): 15 s on 4 vCPUs (AMD EPYC).", "r²SCAN single point with band energies, 5 runs (14 atoms, 108 k-points): from 16 s (bands at 320 k-points) to 23 s (bands at 254 k-points) on 16 vCPUs (AMD EPYC), summing to 93 s.", "BoltzTraP2, band interpolation and Boltzmann transport (14 atoms, 4 bands, 675 irreducible k-points): 26 s on 4 vCPUs (AMD EPYC).", "Together these used 28 vCPU-minutes."]}}